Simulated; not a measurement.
{"material": "amorphous Ge₄₀Te₃₄Se₂₆", "family": "selector and phase-change alloys", "design": {"base": "Te", "second": "Se", "second_percent": 26, "third": "Ge", "third_percent": 40, "fourth": null, "fourth_percent": 0}, "nominal_atomic_percent": {"Ge": 40.0, "Se": 26.0, "Te": 34.0}, "method": "One cell of this glass, which learned potentials quenched from the melt and DFT then relaxed. One cell's values scatter about the glass's. The melts were cooled under a load, which was chosen to bring six trial glasses near their measured densities. So fast a quench leaves more disorder than a real glass has, and the composition may really crystallise or unmix. VASP then calculated the cells in r²SCAN+rVV10 at one k-point, without spin. A cell counts as relaxed if no force is over 0.15 eV/Å. A learned potential proposes how the ions follow a strain or a field, and directions in which it slides are pinned. That can leave one cell's modulus a fifth too high. The moduli are Voigt's averages, an upper bound. Neighbours are counted within 0.4 Å of the sum of their covalent radii but not across four-membered rings, and their means are over the atoms. The mean bond length averages each kind of bond's median. The formation energy is from the elements' crystals and molecules, whose runs had their own cutoff and k-meshes, with no correction. The electrons' responses are plain r²SCAN's. The spectrum is of independent electrons on a finer mesh, with the empty bands raised by HSE06's shift. Tauc's line is fitted where α is 100,000 to 400,000 per cm. The index is at 1550 nm, from that spectrum alone. The index leaves out the defects' absorption, below the Tauc gap or under 0.25 eV in r²SCAN. A nearly gapless cell's index can be a fifth from the others'.", "check_against_measurements": {"summary": "Against measurements on chalcogenide films and glasses, this method's mean error, and its root-mean-square error in a change, were: density 3% low and 4% (32 cases, and 1 with no value); Young's modulus 14% low and 20% (32 cases); index 7% high and 11% (18 cases); dielectric constant κ 4% high and 24% (8 cases, and 2 with no value); Tauc gap 22% low and 29% (27 cases). Over amorphous materials of all sorts, they were 1% high and 2% for 50 bond lengths, and 1% high and 13% for 53 coordination numbers. Between like materials the Tauc gap did no better than predicting no change. There were too few cases to judge dielectric constant κ. No formation energy or thermal conductivity was compared.", "properties": {"density": {"bar": "met", "least_change_taken_as_resolved": "10%"}, "Young's modulus": {"bar": "missed, with an error in a change of 20%, against a bar of 13% and 44% for predicting no change", "least_change_taken_as_resolved": "22%"}, "refractive index": {"bar": "missed, with an error in a change of 11%, against a bar of 3.5% and 22% for predicting no change", "least_change_taken_as_resolved": "13%"}, "mean bond length": {"bar": "missed, with an error in a change of 2.7% among films, against a bar of 2% and 22% for predicting no change", "least_change_taken_as_resolved": "4%"}, "mean coordination number": {"bar": "missed, with an error in a change of 13% (15% among films), against a bar of 10% and 69% for predicting no change", "least_change_taken_as_resolved": "17%"}}, "failed": {"Tauc gap, between like materials": "an error in a change of 29%, against a bar of 9% and 24% for predicting no change"}}, "atoms_in_the_cell": {"Ge": 40, "Se": 26, "Te": 34}, "density_g_per_cm3": 4.941, "youngs_modulus_gpa": 20.07, "mean_coordination": 2.8, "mean_bond_length_angstrom": 2.552, "formation_energy_ev_per_atom": -0.051, "refractive_index": 3.396, "tauc_gap_ev": 0.872, "bulk_modulus_gpa": 16.068, "shear_modulus_gpa": 7.768, "hse06_gap_between_levels_at_gamma_ev": 1.1, "failures": ["It gave no response to a field. Its Born charges missed their sum rule by over 0.1 e an atom, as a stalled run's can, and it is left out."], "structure_from_the_learned_potential": {"cubic_cell_side_angstrom": 14.59, "positions_angstrom": {"Ge": [[13.093, 2.474, 13.646], [4.823, 5.303, 7.513], [5.274, 1.772, 5.931], [5.718, 12.931, 14.488], [9.973, 7.688, 3.4], [13.168, 0.499, 10.275], [9.787, 11.625, 0.637], [14.231, 6.482, 7.102], [14.077, 10.01, 6.233], [10.42, 0.142, 13.023], [9.03, 0.231, 4.66], [11.923, 8.254, 8.84], [0.905, 12.153, 9.1], [1.499, 3.191, 2.769], [3.822, 8.635, 4.538], [7.696, 6.777, 10.883], [1.357, 0.925, 8.015], [11.89, 8.128, 0.27], [14.137, 11.142, 1.079], [2.184, 10.862, 13.166], [13.298, 13.611, 7.099], [6.192, 7.338, 7.006], [10.481, 11.483, 6.013], [10.465, 3.437, 4.62], [2.632, 11.644, 2.498], [2.272, 6.702, 4.338], [8.944, 6.286, 0.643], [8.155, 11.232, 11.779], [4.511, 3.211, 0.282], [10.996, 3.439, 10.926], [5.063, 13.238, 12.079], [5.832, 13.184, 2.918], [14.42, 8.393, 12.508], [10.591, 8.477, 12.658], [5.88, 1.923, 13.241], [12.891, 2.555, 2.789], [7.642, 13.561, 6.421], [13.057, 13.493, 1.282], [2.902, 4.896, 5.988], [4.986, 5.113, 11.673]], "Se": [[13.351, 1.317, 7.784], [10.534, 2.271, 2.533], [3.546, 13.354, 3.793], [12.795, 3.982, 4.699], [12.886, 12.271, 8.967], [11.638, 9.39, 6.156], [8.148, 8.174, 1.742], [4.136, 9.787, 2.403], [14.251, 7.794, 0.22], [0.931, 4.497, 7.285], [5.665, 7.342, 12.059], [0.506, 11.211, 3.372], [10.706, 13.773, 1.491], [11.952, 13.18, 5.182], [9.721, 1.971, 6.293], [9.317, 6.338, 12.845], [14.491, 10.796, 12.3], [3.104, 2.668, 5.109], [1.037, 13.316, 6.662], [11.185, 6.185, 1.593], [9.145, 12.234, 7.841], [2.325, 12.576, 0.246], [5.978, 7.649, 4.635], [13.969, 3.738, 0.959], [1.262, 14.335, 10.217], [12.036, 5.965, 7.715]], "Te": [[13.823, 3.195, 11.254], [8.636, 5.41, 4.444], [3.916, 0.939, 11.838], [5.363, 5.064, 1.925], [2.998, 4.469, 13.211], [7.658, 0.28, 14.271], [7.093, 13.172, 10.416], [2.289, 5.753, 1.949], [7.111, 3.563, 11.65], [2.145, 7.696, 11.618], [2.986, 8.586, 14.113], [10.6, 3.08, 13.636], [14.252, 0.397, 3.143], [3.428, 4.859, 9.617], [10.604, 11.881, 12.54], [8.47, 9.239, 10.038], [7.973, 4.066, 1.529], [6.798, 10.571, 13.875], [3.625, 11.339, 11.064], [6.527, 11.568, 5.092], [13.575, 14.528, 13.463], [14.375, 7.572, 4.69], [8.72, 6.688, 7.109], [3.307, 9.957, 6.68], [11.746, 10.128, 1.979], [5.322, 14.284, 7.559], [8.942, 10.938, 3.931], [6.688, 3.589, 7.105], [12.497, 7.048, 11.414], [5.695, 9.526, 8.32], [10.306, 0.87, 10.365], [0.093, 8.6, 8.583], [2.88, 1.53, 1.299], [6.566, 1.164, 3.694]]}}, "structure_relaxed_by_dft": {"cubic_cell_side_angstrom": 14.619, "positions_angstrom": {"Ge": [[13.188, 2.405, 13.666], [4.85, 5.367, 7.446], [5.212, 1.801, 5.958], [5.686, 12.951, 14.566], [10.048, 7.621, 3.455], [13.176, 0.509, 10.357], [9.844, 11.553, 0.657], [14.226, 6.587, 6.952], [14.008, 10.447, 6.688], [10.504, 0.093, 13.196], [8.99, 0.256, 4.627], [11.761, 8.104, 8.81], [1.338, 12.403, 8.73], [1.46, 3.238, 2.692], [3.866, 8.63, 4.494], [7.66, 6.807, 10.976], [1.219, 1.234, 7.977], [11.888, 8.054, 0.3], [14.229, 11.06, 1.179], [2.092, 10.936, 13.234], [13.381, 13.763, 6.974], [6.254, 7.367, 6.975], [10.491, 11.574, 6.049], [10.506, 3.395, 4.606], [2.65, 11.699, 2.531], [2.305, 6.707, 4.258], [8.96, 6.232, 0.696], [8.136, 11.269, 11.849], [4.535, 3.224, 0.272], [11.007, 3.441, 10.987], [5.043, 13.263, 12.15], [5.918, 13.18, 2.916], [14.386, 8.397, 12.579], [10.51, 8.464, 12.754], [5.919, 1.914, 13.297], [12.912, 2.455, 2.755], [7.635, 13.611, 6.419], [13.11, 13.398, 1.32], [2.9, 4.939, 5.964], [4.998, 5.138, 11.662]], "Se": [[13.186, 1.349, 7.862], [10.53, 2.25, 2.492], [3.63, 13.374, 3.827], [12.858, 3.885, 4.662], [13.245, 12.099, 8.669], [11.712, 9.542, 6.279], [8.27, 8.193, 1.753], [4.178, 9.848, 2.386], [14.245, 7.667, 0.227], [0.932, 4.656, 7.3], [5.675, 7.337, 12.242], [0.569, 11.255, 3.489], [10.762, 13.674, 1.576], [11.994, 13.215, 5.11], [9.734, 1.945, 6.291], [9.297, 6.268, 12.929], [14.4, 10.809, 12.414], [3.076, 2.687, 5.123], [1.08, 13.78, 6.401], [11.218, 6.101, 1.624], [9.16, 12.332, 7.872], [2.287, 12.64, 0.294], [6.082, 7.787, 4.617], [14.036, 3.712, 0.968], [1.366, 14.453, 10.041], [12.066, 5.904, 7.564]], "Te": [[13.882, 3.144, 11.243], [8.627, 5.346, 4.43], [3.921, 0.956, 11.899], [5.325, 5.118, 1.9], [3.001, 4.359, 13.149], [7.657, 0.279, 14.381], [7.064, 13.194, 10.474], [2.334, 5.722, 1.857], [7.095, 3.526, 11.623], [2.088, 7.747, 11.674], [2.945, 8.664, 14.139], [10.739, 3.181, 13.697], [14.318, 0.329, 3.161], [3.452, 5.044, 9.578], [10.65, 11.896, 12.591], [8.494, 9.249, 10.158], [7.95, 4.016, 1.568], [6.774, 10.579, 13.929], [3.515, 11.412, 11.107], [6.561, 11.564, 5.119], [13.61, 14.456, 13.506], [14.499, 7.589, 4.572], [8.793, 6.769, 7.048], [3.236, 9.719, 6.765], [11.802, 10.072, 2.032], [5.304, 14.298, 7.563], [8.999, 10.974, 3.944], [6.658, 3.558, 7.177], [12.457, 7.054, 11.457], [5.653, 9.498, 8.339], [10.34, 0.821, 10.519], [14.522, 8.565, 8.67], [2.903, 1.536, 1.316], [6.522, 1.172, 3.739]]}}, "run_times": ["melt and quench on a learned NEP in LAMMPS, and an anneal on PET-MAD-S 1.6, 6 runs (100 atoms): 879 to 1,150 s each on 4 vCPUs (AMD EPYC).", "r²SCAN+rVV10 relaxation in VASP, 6 runs (100 atoms): 354 to 1,059 s each on 16 vCPUs (AMD EPYC, Intel Xeon).", "r²SCAN response to a field in VASP, 4 runs (100 atoms): 2,340 to 4,034 s each on 16 vCPUs (AMD EPYC, Intel Xeon).", "r²SCAN+rVV10 elastic constants in VASP, 6 runs (100 atoms): 567 to 1,640 s each on 16 vCPUs (AMD EPYC, Intel Xeon).", "HSE06 levels in VASP, 4 runs (100 atoms): 179 to 233 s each on 16 vCPUs (AMD EPYC, Intel Xeon).", "r²SCAN optical spectrum in VASP, 4 runs (100 atoms): 363 to 983 s each on 16 vCPUs (AMD EPYC, Intel Xeon).", "r²SCAN+rVV10 force constants in VASP, 3 runs (100 atoms): 611 to 758 s each on 16 vCPUs (AMD EPYC, Intel Xeon)."]}